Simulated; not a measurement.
{"material": "amorphous SiO₂/largely crystalline HfO₂ with an oxide layer of 50% Sr and 50% Ta", "family": "dipole layers between amorphous silica and largely crystalline hafnia", "design": {"dopant": "Ta", "codopant": "Sr", "share": 50}, "added_cations_1e14_per_cm2": {"Sr": 3.63, "Ta": 3.63}, "method": "Learned potentials made this structure. NEP89 quenched the two films, and PET-MAD relaxed them, and then, with every mass set to 25 u, melted the middle of the stack at 5000 K, held it at 3200 K for 4.5 ps, cooled it to 1400 K in 9 ps and then to 100 K, and relaxed it. r²SCAN at 500 eV (PAW, Γ point, dipole correction) then relaxed it for up to 12 steps, towards 0.12 eV/Å. Atoms tagged 0 stayed where the potentials put them, and those tagged 2 moved as one body. The undoped stacks' and crystalline oxides' values were calculated beforehand in the DFT code, with the same PAW files. A threshold shift is the vacuum step of a blank, which is the same stack with a layer of HfO₂, less this stack's.", "check_against_measurements": "This method missed its check: for six elements, differences between mean shifts were 0.32 V off, where 0.25 was allowed and predicting no change gives 0.44. That supports a large change's direction, and not its size. The other quantities are unchecked. Measured with Sr alone, in other stacks: the most negative of five caps of unknown dose (Kirsch et al., Applied Physics Letters, 2008), whose shifts were 0.25 to 0.6 V in size (Sivasubramani et al., VLSI Symposium 2007).", "limits": "There is no silicon channel, gate metal or fixed charge, and the layer was put at the interface by hand. The potentials have no explicit long-range electrostatics. PET-MAD's energies favour large dipoles more than r²SCAN's do, so it probably exaggerates differences between layers. The slab's free faces can set its gap. The melt's height is fixed by an assumed volume for each oxide, which the added thickness mostly repeats.", "note": "This is one small glass. Its step scatters from glass to glass by 0.6 to 1.2 V, depending on the layer, so only the mean of many is a prediction. A state's shares are as the DFT code divides it among the atoms, and another division would give other shares.", "zero_of_the_shifts": "The blank only adds HfO₂ to HfO₂, which should shift nothing, yet its vacuum step lies 0.26 ± 0.05 V from that of the stack with no layer, for an unknown cause. So the zero of these shifts is unsure by about that much, and those from the blank were mostly more negative than the measured ones.", "threshold_shift_of_all_cells_V": {"mean": -0.627, "standard_error": 0.074, "cells": 128, "mean_from_the_stack_with_no_layer": -0.362}, "r2SCAN": {"vacuum_step_hafnia_less_silica_eV": -0.415, "slab_gap_eV": 4.328, "highest_filled_state_shares": {"O": 0.95, "Si": 0.0, "Hf": 0.04, "Sr": 0.0, "Ta": 0.0}, "lowest_empty_state_shares": {"O": 0.38, "Si": 0.03, "Hf": 0.17, "Sr": 0.02, "Ta": 0.4}, "threshold_shift_V": -1.202, "largest_force_left_eV_per_angstrom": 0.101, "dopants": {"Sr": {"effective_coordination_number": 5.35, "oxygen_bond_angstrom": 2.537, "share_of_its_oxygens_on_Si": 0.45, "share_of_its_oxygens_on_Hf": 0.55}, "Ta": {"effective_coordination_number": 4.9, "oxygen_bond_angstrom": 1.933, "share_of_its_oxygens_on_Si": 0.14, "share_of_its_oxygens_on_Hf": 0.82}}, "Si_O_Si_bridges": 46, "oxygens_on_one_Si": 5, "O_O_bonds": 0}, "structure_from_the_learned_potentials": {"cell_angstrom": [10.5, 10.5, 29.0], "elements": "O O O O Si O Si O O O O O Si O O Si Si Si O Si Si O O O Si O Si O O Si O O O Si O O O O O Si Si O O Si O O O O O Si Si O O O O O O Si Si O Si O O O Si Si O O Si O O Si O O Hf Hf O O O O O O O O O Hf Hf O Hf O Hf Hf Hf Hf O O Hf O Hf O O O O O O O O Hf Hf O Hf Hf Hf O O O Hf O O O O O O Hf O Hf O O O O O O Hf Hf O O O Hf O O O O Hf Hf O O O O Sr Ta O O O O Sr O Ta O O O Ta O Sr O Sr Ta", "tags": "1011000011011110101110010000111011011111000100010111010000001110010100101121121211222112121112222122121112122222112222212112111112122121111222121111111111111111111111", "positions_angstrom": [[5.296, 7.512, 10.187], [8.443, 6.073, 7.7], [5.856, 3.996, 11.655], [6.918, 8.305, 12.242], [9.724, 2.888, 8.181], [2.887, 0.908, 7.885], [4.263, 3.494, 6.853], [10.034, 6.24, 5.69], [0.643, 9.269, 10.041], [2.091, 10.18, 11.845], [4.219, 4.968, 6.186], [9.752, 6.374, 10.352], [3.502, 1.769, 9.154], [3.845, 5.423, 10.416], [0.886, 4.86, 12.067], [7.697, 0.242, 5.711], [1.624, 1.279, 11.63], [8.454, 5.959, 6.066], [8.043, 0.561, 11.198], [1.921, 4.003, 13.083], [4.574, 4.979, 11.815], [3.634, 6.554, 8.048], [2.22, 6.694, 5.884], [10.484, 1.188, 11.616], [1.938, 1.7, 6.799], [7.77, 4.581, 5.476], [6.352, 8.117, 5.97], [4.83, 7.526, 5.826], [7.593, 4.897, 9.853], [6.266, 0.813, 10.466], [6.757, 2.315, 9.931], [3.028, 2.708, 6.097], [8.901, 8.81, 8.954], [8.95, 5.512, 9.169], [8.655, 2.882, 6.994], [9.371, 1.898, 9.386], [5.203, 6.285, 12.517], [3.444, 4.352, 12.737], [2.299, 1.892, 10.288], [9.1, 1.728, 10.963], [7.491, 9.409, 8.354], [9.236, 10.458, 5.267], [0.541, 7.594, 7.785], [1.778, 8.747, 11.102], [6.641, 9.567, 5.238], [3.904, 3.24, 8.446], [10.012, 4.357, 8.816], [6.612, 9.957, 9.588], [6.643, 8.289, 7.553], [3.903, 6.845, 9.625], [7.144, 3.634, 10.763], [7.92, 9.702, 14.104], [7.672, 0.173, 7.345], [9.364, 6.378, 12.999], [0.144, 10.117, 7.552], [0.609, 8.67, 5.383], [5.844, 3.1, 6.682], [0.024, 8.908, 8.633], [0.727, 7.261, 6.184], [7.322, 1.73, 5.159], [10.492, 6.232, 11.88], [1.833, 2.371, 12.828], [2.835, 7.937, 10.214], [1.306, 0.767, 5.627], [0.179, 10.134, 5.922], [5.482, 7.7, 11.804], [0.671, 2.4, 7.6], [8.51, 3.155, 11.612], [3.73, 6.478, 6.451], [7.495, 7.1, 5.424], [4.691, 0.996, 9.88], [7.357, 3.101, 6.065], [3.037, 9.03, 16.384], [4.877, 5.538, 20.238], [7.378, 7.079, 23.413], [1.368, 5.59, 16.338], [1.225, 7.307, 15.209], [8.526, 1.83, 23.841], [7.367, 5.2, 19.76], [8.852, 3.581, 22.028], [8.941, 1.938, 14.882], [10.099, 5.342, 20.062], [3.276, 5.326, 23.839], [0.878, 3.577, 21.835], [0.839, 8.829, 23.794], [2.261, 10.449, 19.469], [9.214, 0.162, 15.424], [8.527, 8.828, 23.841], [5.917, 3.726, 19.669], [6.126, 3.582, 21.829], [3.566, 6.838, 19.252], [5.852, 10.37, 19.644], [1.089, 3.702, 19.492], [7.378, 3.579, 23.415], [3.282, 8.833, 23.838], [6.085, 8.831, 23.783], [4.718, 8.832, 22.308], [9.813, 5.408, 16.335], [9.969, 8.83, 22.319], [3.281, 1.83, 23.837], [0.583, 10.139, 15.07], [3.597, 3.579, 22.02], [4.869, 8.594, 20.24], [2.297, 8.316, 19.781], [8.35, 7.148, 18.437], [3.602, 7.08, 22.028], [7.747, 0.725, 19.579], [4.717, 1.831, 22.308], [7.381, 0.078, 23.414], [0.837, 1.831, 23.796], [9.969, 1.83, 22.32], [2.131, 3.578, 23.418], [8.656, 9.23, 18.532], [2.2, 1.984, 19.391], [8.85, 7.083, 22.023], [6.081, 5.33, 23.785], [2.131, 7.079, 23.419], [6.128, 7.078, 21.827], [0.88, 7.082, 21.834], [7.37, 8.876, 20.081], [3.601, 0.082, 22.021], [4.366, 4.408, 15.438], [9.916, 3.536, 18.219], [2.136, 0.079, 23.42], [9.198, 0.639, 17.453], [6.618, 7.086, 19.804], [5.195, 1.847, 20.122], [1.143, 10.059, 17.971], [10.134, 1.98, 20.188], [0.833, 5.334, 23.786], [6.582, 9.695, 17.734], [8.523, 5.332, 23.838], [4.715, 5.329, 22.31], [5.001, 8.88, 16.685], [6.085, 1.832, 23.782], [10.021, 8.81, 20.039], [1.787, 4.047, 17.591], [0.564, 7.101, 19.702], [4.037, 10.445, 18.51], [8.854, 0.079, 22.029], [0.88, 0.078, 21.839], [6.129, 0.079, 21.828], [8.555, 5.09, 18.021], [9.965, 5.333, 22.314], [5.838, 0.708, 12.125], [2.127, 5.554, 19.776], [1.407, 4.355, 14.569], [4.932, 4.157, 18.009], [3.454, 2.441, 17.144], [5.11, 5.55, 16.576], [0.876, 7.198, 17.725], [3.321, 6.286, 17.225], [5.337, 10.156, 15.057], [5.382, 7.211, 18.187], [8.225, 7.152, 15.284], [4.602, 8.81, 12.613], [8.907, 1.943, 18.767], [9.417, 8.802, 16.601], [7.444, 3.135, 18.413], [0.929, 7.639, 11.97], [6.07, 9.853, 13.389], [7.096, 5.261, 16.623], [9.116, 9.008, 11.847], [5.624, 7.322, 15.616], [9.392, 4.033, 14.224], [1.162, 8.802, 16.348]]}, "structure_after_r2SCAN": {"cell_angstrom": [10.5, 10.5, 29.0], "elements": "O O O O Si O Si O O O O O Si O O Si Si Si O Si Si O O O Si O Si O O Si O O O Si O O O O O Si Si O O Si O O O O O Si Si O O O O O O Si Si O Si O O O Si Si O O Si O O Si O O Hf Hf O O O O O O O O O Hf Hf O Hf O Hf Hf Hf Hf O O Hf O Hf O O O O O O O O Hf Hf O Hf Hf Hf O O O Hf O O O O O O Hf O Hf O O O O O O Hf Hf O O O Hf O O O O Hf Hf O O O O Sr Ta O O O O Sr O Ta O O O Ta O Sr O Sr Ta", "tags": "1011000011011110101110010000111011011111000100010111010000001110010100101121121211222112121112222122121112122222112222212112111112122121111222121111111111111111111111", "positions_angstrom": [[5.337, 7.449, 10.15], [8.443, 6.073, 7.7], [5.844, 3.998, 11.597], [6.897, 8.226, 12.237], [9.724, 2.888, 8.181], [2.887, 0.908, 7.885], [4.263, 3.494, 6.853], [10.034, 6.24, 5.69], [0.669, 9.261, 10.02], [2.113, 10.174, 11.801], [4.219, 4.968, 6.186], [9.755, 6.427, 10.264], [3.49, 1.773, 9.145], [3.82, 5.41, 10.356], [0.837, 4.836, 11.888], [7.697, 0.242, 5.711], [1.585, 1.236, 11.579], [8.454, 5.959, 6.066], [7.997, 0.558, 11.131], [1.841, 3.972, 12.919], [4.532, 4.942, 11.752], [3.634, 6.554, 8.048], [2.22, 6.694, 5.884], [10.451, 1.096, 11.528], [1.938, 1.7, 6.799], [7.77, 4.581, 5.476], [6.352, 8.117, 5.97], [4.83, 7.526, 5.826], [7.59, 4.905, 9.828], [6.26, 0.825, 10.408], [6.738, 2.326, 9.849], [3.028, 2.708, 6.097], [8.902, 8.82, 8.953], [8.948, 5.513, 9.152], [8.655, 2.882, 6.994], [9.354, 1.886, 9.357], [5.096, 6.258, 12.49], [3.376, 4.227, 12.56], [2.279, 1.883, 10.26], [9.077, 1.71, 10.93], [7.491, 9.409, 8.354], [9.236, 10.458, 5.267], [0.541, 7.594, 7.785], [1.817, 8.741, 11.071], [6.641, 9.567, 5.238], [3.904, 3.24, 8.446], [10.012, 4.357, 8.816], [6.58, 9.94, 9.564], [6.643, 8.289, 7.553], [3.921, 6.841, 9.606], [7.127, 3.627, 10.706], [7.858, 9.744, 13.932], [7.672, 0.173, 7.345], [9.353, 6.419, 12.861], [0.144, 10.117, 7.552], [0.609, 8.67, 5.383], [5.844, 3.1, 6.682], [0.024, 8.908, 8.633], [0.727, 7.261, 6.184], [7.322, 1.73, 5.159], [10.503, 6.244, 11.774], [1.728, 2.34, 12.76], [2.881, 7.967, 10.164], [1.306, 0.767, 5.627], [0.179, 10.134, 5.922], [5.467, 7.652, 11.772], [0.671, 2.4, 7.6], [8.489, 3.143, 11.55], [3.73, 6.478, 6.451], [7.495, 7.1, 5.424], [4.686, 0.993, 9.826], [7.357, 3.101, 6.065], [2.987, 9.109, 15.927], [4.806, 5.628, 19.818], [7.309, 7.174, 22.992], [1.35, 5.705, 16.034], [1.218, 7.349, 14.809], [8.457, 1.924, 23.419], [7.295, 5.321, 19.396], [8.783, 3.675, 21.606], [8.912, 1.982, 14.416], [10.017, 5.447, 19.585], [3.207, 5.42, 23.417], [0.809, 3.671, 21.414], [0.77, 8.923, 23.372], [2.222, 10.527, 19.031], [9.212, 0.264, 15.08], [8.458, 8.922, 23.42], [5.863, 3.835, 19.256], [6.058, 3.676, 21.407], [3.517, 6.937, 18.871], [5.824, 10.482, 19.259], [1.063, 3.777, 19.087], [7.309, 3.674, 22.993], [3.213, 8.928, 23.416], [6.017, 8.925, 23.361], [4.649, 8.926, 21.886], [9.794, 5.567, 16.078], [9.901, 8.924, 21.897], [3.212, 1.924, 23.415], [0.51, 10.143, 14.56], [3.528, 3.674, 21.598], [4.827, 8.684, 19.813], [2.251, 8.429, 19.389], [8.289, 7.274, 18.041], [3.533, 7.175, 21.606], [7.691, 0.855, 19.19], [4.648, 1.926, 21.886], [7.312, 0.173, 22.993], [0.768, 1.926, 23.374], [9.9, 1.925, 21.898], [2.062, 3.673, 22.996], [8.606, 9.344, 18.153], [2.174, 2.062, 18.989], [8.781, 7.177, 21.601], [6.012, 5.425, 23.364], [2.062, 7.174, 22.997], [6.059, 7.173, 21.405], [0.811, 7.177, 21.412], [7.339, 8.995, 19.724], [3.532, 0.177, 21.599], [4.423, 4.538, 15.003], [9.895, 3.607, 17.796], [2.067, 0.174, 22.998], [9.176, 0.748, 17.072], [6.573, 7.214, 19.409], [5.133, 1.948, 19.679], [1.168, 10.203, 17.494], [10.102, 2.071, 19.779], [0.764, 5.428, 23.365], [6.588, 9.778, 17.373], [8.455, 5.427, 23.416], [4.646, 5.424, 21.888], [4.916, 9.016, 16.405], [6.016, 1.927, 23.36], [9.995, 8.932, 19.622], [1.786, 4.121, 17.235], [0.515, 7.213, 19.301], [4.028, 10.479, 18.058], [8.785, 0.174, 21.607], [0.811, 0.173, 21.417], [6.06, 0.173, 21.407], [8.538, 5.188, 17.716], [9.896, 5.427, 21.892], [5.802, 0.761, 12.039], [2.057, 5.665, 19.382], [1.338, 4.383, 14.38], [4.904, 4.257, 17.586], [3.45, 2.526, 16.735], [5.104, 5.679, 16.176], [0.89, 7.347, 17.341], [3.294, 6.365, 16.841], [5.262, 10.364, 14.866], [5.331, 7.307, 17.796], [8.158, 7.292, 15.042], [4.568, 8.821, 12.462], [8.868, 2.049, 18.377], [9.458, 8.911, 16.26], [7.417, 3.266, 18.038], [0.97, 7.606, 11.886], [6.006, 9.882, 13.263], [7.079, 5.374, 16.248], [9.098, 8.979, 11.767], [5.575, 7.492, 15.261], [9.244, 4.162, 14.095], [1.12, 8.872, 15.906]]}, "run_times": ["melt and quench of 2 cells with the learned potential PET-MAD, 64 runs (166 atoms): 3,141 to 6,192 s each on 4 vCPUs (AMD EPYC).", "r²SCAN relaxation, 128 runs (166 atoms): 117 to 1,399 s each on 16 vCPUs (AMD EPYC, Intel Xeon).", "HSE06 single point, 4 runs (166 atoms): 472 to 750 s each on 16 vCPUs (AMD EPYC, Intel Xeon)."]}